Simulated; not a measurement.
{"formula": "CoPt4Be", "space_group": "P4/mmm", "property": "magnetic ground state among collinear orders", "method": {"name": "r²SCAN", "program": "dft", "known_error": "On metals of V to Ni other than oxides and halides in our tests, it told rightly whether a magnet has a net moment or is an antiferromagnet in 82 of 96, made strong magnets' net moments 14% too large on average, and gave moments to 13 of 22 that have no magnetic order. Its competing phases and elements may have used any of our builds. Put on one zero, their energies agreed within 0.13 meV per atom in nine of ten, but about one magnetic run in fifty ended in another state."}, "notes": ["The moments are spins alone, and a site's is that within a sphere whose radius is about 0.4 of its atom's shortest bond.", "A label such as Pt1 counts that element's sites, in the structure's order.", "The values with spin–orbit coupling rest on a further run, with no atom moved and the spins started along c. All the others leave it out.", "Moments that are too large can reverse the polarisation's sign, as they do in iron.", "r²SCAN puts the magnetic metals Cr, Fe and Co too low in energy beside many of their compounds, so one that has been made can seem unstable, most of all where that element is among its competing phases.", "In our tests r²SCAN made most magnetic metals' net moments too large, a few by over half. A weak moment can be several times too large, and even a large one may not be real."], "caution": "Some of these results are doubtful; see the notes after them.", "structure": {"cell": {"a": 2.736, "c": 10.685}, "sites": [["Co", "1a", 0, 0, 0], ["Pt", "2g", 0, 0, 0.3649], ["Pt", "2h", 0.5, 0.5, 0.1653], ["Be", "1d", 0.5, 0.5, 0.5]], "relaxed_in": "r²SCAN", "starting_structure": "a guess, made by putting other elements into another crystal's structure, and relaxing or resizing it with learned potentials"}, "values": {"magnetic_order": "ferromagnetic", "kind_of_order_is_decided_in_this_method": true, "net_moment_μB_per_formula_unit": 2.81, "magnetisation_T": 0.41, "site_moments_μB": {"Co": 2.26, "Pt1": 0.05, "Pt2": 0.3}, "spin_polarisation_at_fermi_level_percent": -41, "with_spin_orbit": {"sizes_of_spin_moments_μB": {"Co": 2.22, "Pt": {"from": 0.04, "to": 0.27}}, "net_spin_moment_μB_per_formula_unit": 2.69}, "without_it_on_the_same_k_points": {"sizes_of_spin_moments_μB": {"Co": 2.24, "Pt": {"from": 0.05, "to": 0.28}}, "net_spin_moment_μB_per_formula_unit": 2.74}, "list_of_orders": [{"order": "spins opposed in none of the Co–Co pairs at 2.74 Å and all at 10.67 Å", "energy_meV_per_magnetic_atom": -3.9}, {"order": "spins opposed in none of the Co–Co pairs at 2.74 Å and half at 10.67 Å", "energy_meV_per_magnetic_atom": -0.3}, {"order": "parallel spins", "energy_meV_per_magnetic_atom": 0}, {"order": "spins opposed in 1/4 of the Co–Co pairs at 2.74 Å and all at 10.67 Å", "energy_meV_per_magnetic_atom": 97}, {"order": "spins opposed in all of the Co–Co pairs at 2.74 Å and none at 10.67 Å", "energy_meV_per_magnetic_atom": 124}]}, "ground_state": {"method": "r²SCAN", "program": "dft", "energy_above_hull_meV_per_atom": 4}, "notes_on_the_results": {"notes": ["By their coarse meshes of k-points, the list's energies can be several meV off.", "The polarisation is averaged over about 0.1 eV, and is negative since it favours the minority spin.", "This is the lowest state found from 12 collinear starts. The list's distances and energies, per Co, are from rougher runs with fewer k-points, on the structure relaxed from parallel spins. With the two compared states relaxed and with the full k-points, the best other state lies 4.5 meV per Co higher. The list leaves out further states, from +100 up."]}}